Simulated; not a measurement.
{"formula": "TlIn2WF8", "space_group": "C2/m", "property": "effective masses", "method": {"name": "r²SCAN+U without spin–orbit coupling or phonons, as the bare bands' conductivity masses, averaged over each edge's carriers at 300 K", "program": "The DFT code and BoltzTraP2 26.3.1", "known_error": "We have no test on magnets, whose masses depend strongly on the functional and the U."}, "notes": ["A carrier's mass is the harmonic mean over directions.", "The distance to the next band is the least at one k-point, among the states within 0.1 eV of the edge.", "Spin–orbit coupling on its heavy atoms can change the masses markedly.", "The moments are held in their order, which a real crystal may have lost at 300 K. Another order, even of nearly the same energy, can halve or double a heavy mass.", "These masses can depend strongly on the U, and with the same U two codes differed by a quarter in one of our tests. Real carriers in such a crystal may hop as small polarons, which are left out.", "The remaining notes are on the crystal's structure and ground state.", "The gap in r²SCAN+U may be too narrow, but a U on Mo or W can also open a gap in a crystal that is really a metal.", "The magnetic orders were compared without spin–orbit coupling, which is strong on W, and can change which is lowest.", "r²SCAN+U can choose the wrong magnetic order, or give one to a crystal that really has none."], "caution": "Some of these results are doubtful; see the notes after them.", "values": {"electron_mass_mₑ": 0.68, "electron_masses_by_direction_mₑ": {"at 2° from the normal to the ab plane": 0.25, "at 2° from a": 3.3, "along b": 5.7}, "electron_density_of_states_mass_mₑ": 2.2, "effective_density_of_conduction_states_at_300_K_per_cm3": 8.3e+19, "distance_to_the_next_conduction_band_of_its_spin_eV": 1.02, "hole_mass_mₑ": 1.3, "hole_masses_by_direction_mₑ": {"at 7° from c": 0.54, "at 7° from the normal to the bc plane": 3.2, "along b": 12}, "hole_density_of_states_mass_mₑ": 3.7, "effective_density_of_valence_states_at_300_K_per_cm3": 1.8e+20, "distance_to_the_next_valence_band_of_its_spin_eV": 0.82}, "structure": {"cell": {"a": 7.982, "b": 7.874, "c": 6.98, "beta": 99.96}, "sites": [["Tl", "2a", 0, 0, 0], ["In", "4i", 0.49, 0, 0.7336], ["W", "2c", 0, 0, 0.5], ["F", "4g", 0, 0.3432, 0], ["F", "4i", 0.2109, 0, 0.7146], ["F", "8j", 0.104, 0.1753, 0.3621]], "relaxed_in": "r²SCAN+U (U = 3 eV on W)", "starting_structure": "a calculated one from the Alexandria database"}, "ground_state": {"method": "r²SCAN+U", "program": "dft", "energy_above_hull_meV_per_atom": 184, "magnetic_order": "antiferromagnetic"}, "notes_on_the_results": {"notes": ["The gap of these bands, 0.51 eV, is well under HSE06's, 0.89, so a light band's mass is probably too light.", "The magnetic cell is twice as large as the crystal's primitive cell. That folds the bands, so the next band can be the same one, brought from another wavevector.", "The remaining notes are on the crystal's structure and ground state.", "The crystal's relaxation began in space group P-1 with 12 atoms in the primitive cell, and ended within 0.03 Å of the higher symmetry of space group C2/m.", "The lowest calculated mixture of competing phases rests on the fitted energy of W, with which that metal's compounds are usually off by 0.1 eV for each of its atoms, and seldom by over 0.3. Alloys and other metal-rich compounds of W are left out in r²SCAN+U, and one of them might lower the mixture."]}, "run_times": {"this_property": ["r²SCAN+U single point with band energies, 6 runs (24 atoms, 100 k-points, spin-polarised): from 45 s (bands at 2 k-points) to 2.7 min (bands at 320 k-points) on 16 vCPUs, summing to 10 min.", "BoltzTraP2, band interpolation and Boltzmann transport (24 atoms, 4 bands, 586 irreducible k-points): 12 s on 4 vCPUs (AMD EPYC).", "Together these used 2.8 vCPU-hours."]}}